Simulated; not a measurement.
{"formula": "CeRhTe", "space_group": "F-43m", "property": "Bader charges", "method": {"name": "r²SCAN, with Bader's analysis of the density", "program": "our DFT code", "known_error": "In our tests on over 100 crystals, our DFT code's and VASP's mean charges of an element differed by 0.01 e in the median, and by about 0.3 e at most, in perchlorates, where our DFT code's match a calculation with all the electrons."}, "notes": ["A Bader charge is not an oxidation state: in a salt it's usually smaller, and in an alloy it also counts how the atoms share the space.", "Our own script averages the atoms' charges, and gives any maximum of the density on a bond between two like atoms of a non-metal or metalloid to those atoms.", "The values leave out spin–orbit coupling.", "The remaining notes are on the crystal's structure and ground state.", "r²SCAN leaves the 4f electron of trivalent Ce at the Fermi level, which can make an insulator a metal. A partly filled 4f shell has several states in r²SCAN, and a calculation can end in one that is up to 0.1 eV per atom above the lowest.", "Beside the open 4f shell of trivalent Ce, Eu or Yb, the gap in r²SCAN usually opens at the 4f levels, and was 4 to 8 times too narrow in our tests on five oxides.", "r²SCAN can choose the wrong magnetic order, or give one to a crystal that really has none."], "structure": {"cell": {"a": 6.669}, "sites": [["Ce", "4a", 0, 0, 0], ["Rh", "4c", 0.25, 0.25, 0.25], ["Te", "4b", 0.5, 0.5, 0.5]], "relaxed_in": "r²SCAN", "starting_structure": "a calculated one from the Alexandria database"}, "values": {"mean_charges_e": {"Ce": 1.45, "Rh": -0.77, "Te": -0.68}, "mean_basin_volumes_Å3": {"Ce": 21.2, "Rh": 21.2, "Te": 31.7}}, "ground_state": {"method": "r²SCAN", "program": "our DFT code", "energy_above_hull_meV_per_atom": 49, "magnetic_order": "ferromagnetic"}, "run_times": {"this_property": ["Our DFT code, r²SCAN single point with Bader charges (3 atoms, 8×8×8 k-mesh, spin-polarised): 40 s on 4 vCPUs (Intel Xeon)."]}}